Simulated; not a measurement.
{"material": "amorphous Ta₈₄Hf₁₆ oxide", "family": "optical oxide films and glasses", "design": {"base": "Ta", "second": "Hf", "second_percent": 16, "third": null, "third_percent": 0, "fourth": null, "fourth_percent": 0}, "nominal_atomic_percent": {"Hf": 4.68, "O": 70.76, "Ta": 24.56}, "method": "One cell of this glass, which learned potentials quenched from the melt and DFT then relaxed. One cell's values scatter about the glass's. Springs kept the hot anions from pairing. So fast a quench leaves more disorder than a real glass has, and the composition may really crystallise or unmix. VASP then calculated the cells in r²SCAN+rVV10 at one k-point, without spin. A learned potential proposes how the ions follow a strain or a field, and directions in which it slides are pinned. That can leave one cell's modulus a fifth too high. The moduli are Voigt's averages, an upper bound. Neighbours are counted within 1.32 times the cation's usual distance to its three nearest anions, and their means are over the cations. The mean bond length averages each kind of bond's median. The formation energy is from the elements' crystals and molecules, with no correction. The electrons' responses are plain r²SCAN's. The spectrum is of independent electrons on a finer mesh, with the empty bands raised by HSE06's shift. Tauc's line is fitted where α is 30,000 to 200,000 per cm, and no gap is given where it ends well below the cells' lowest transitions. The index is at 633 nm, from ε∞ in a finite field, with that spectrum's dispersion.", "check_against_measurements": {"summary": "Against measurements on dense films and bulk glasses of oxides and oxynitrides, this method's mean error, and its root-mean-square error in a change, were: density 1% low and 5% (45 cases); Young's modulus 18% low and 21% (29 cases); index 1% high and 3% (34 cases); dielectric constant κ 3% low and 37% (76 cases); Tauc gap 13% low and 23% (31 cases, and 1 with no value). Over amorphous materials of all sorts, they were 1% high and 2% for 50 bond lengths, and 1% high and 13% for 53 coordination numbers. No formation energy or thermal conductivity was compared.", "properties": {"density": {"bar": "met", "least_change_taken_as_resolved": "12%"}, "Young's modulus": {"bar": "missed, with an error in a change of 21% (23% among films), against a bar of 11% and 64% for predicting no change", "least_change_taken_as_resolved": "26%"}, "refractive index": {"bar": "missed, with an error in a change of 4.1% among films, against a bar of 3.5% and 19% for predicting no change", "least_change_taken_as_resolved": "7%"}, "dielectric constant κ": {"bar": "missed, with an error in a change of 37% (45% among films), against a bar of 15% and 90% for predicting no change", "least_change_taken_as_resolved": "57%"}, "Tauc gap": {"bar": "missed, with an error in a change of 23%, against a bar of 9% and 39% for predicting no change", "least_change_taken_as_resolved": "26%"}, "mean bond length": {"bar": "missed, with an error in a change of 2.7% among films, against a bar of 2% and 22% for predicting no change", "least_change_taken_as_resolved": "4%"}, "mean coordination number": {"bar": "missed, with an error in a change of 13% (15% among films), against a bar of 10% and 69% for predicting no change", "least_change_taken_as_resolved": "17%"}}}, "atoms_in_the_cell": {"Hf": 5, "O": 70, "Ta": 24}, "density_g_per_cm3": 8.281, "youngs_modulus_gpa": 134.453, "mean_coordination": 6.241, "mean_bond_length_angstrom": 2.018, "formation_energy_ev_per_atom": -3.138, "static_dielectric_constant": 19.959, "refractive_index": 2.159, "tauc_gap_ev": 4.655, "bulk_modulus_gpa": 114.723, "shear_modulus_gpa": 51.528, "electronic_dielectric_constant": 4.472, "hse06_gap_between_levels_at_gamma_ev": 4.189, "failures": [], "structure_from_the_learned_potential": {"cubic_cell_side_angstrom": 10.859, "positions_angstrom": {"Hf": [[5.719, 7.209, 0.462], [10.153, 1.783, 6.797], [2.944, 9.753, 0.028], [0.368, 4.768, 5.602], [4.112, 4.711, 9.981]], "O": [[1.971, 5.351, 6.799], [6.748, 8.215, 7.213], [2.327, 8.999, 5.8], [3.513, 9.954, 2.112], [9.232, 0.292, 2.453], [7.068, 3.934, 6.373], [2.29, 10.295, 9.076], [2.63, 5.874, 9.328], [0.983, 2.725, 5.889], [8.239, 9.933, 5.129], [0.461, 4.275, 9.17], [9.499, 3.656, 5.765], [0.714, 6.84, 5.111], [1.122, 0.203, 2.738], [10.471, 8.805, 2.06], [9.113, 3.155, 8.222], [0.126, 2.519, 2.53], [9.465, 8.194, 6.568], [9.219, 9.92, 0.034], [4.347, 9.508, 7.626], [0.408, 1.825, 8.691], [7.969, 6.062, 5.75], [3.066, 1.227, 7.439], [8.631, 7.706, 3.871], [4.215, 5.664, 0.835], [1.539, 5.654, 1.732], [1.252, 4.119, 3.865], [4.515, 8.671, 10.149], [0.077, 6.94, 10.07], [5.304, 6.296, 9.401], [6.353, 4.699, 3.752], [4.152, 0.677, 10.333], [8.174, 1.262, 6.558], [1.234, 7.745, 7.609], [6.934, 8.227, 9.874], [10.267, 5.647, 7.288], [1.607, 0.846, 0.236], [3.409, 6.768, 4.46], [6.729, 10.82, 9.148], [1.803, 7.962, 2.985], [0.182, 9.263, 4.511], [2.583, 7.7, 0.682], [6.563, 0.033, 3.357], [5.664, 3.386, 10.593], [4.999, 2.886, 5.331], [3.079, 2.231, 3.405], [8.223, 3.299, 10.698], [5.844, 2.787, 2.162], [3.08, 3.023, 9.597], [5.406, 0.486, 6.059], [10.532, 4.14, 0.566], [3.719, 4.787, 3.147], [10.023, 1.423, 0.073], [9.885, 5.366, 4.031], [10.197, 1.21, 4.749], [4.214, 7.024, 7.17], [6.952, 5.716, 0.993], [2.086, 0.433, 5.023], [4.763, 7.605, 2.288], [10.789, 10.675, 7.076], [8.623, 3.97, 2.502], [5.885, 2.26, 8.195], [7.578, 2.37, 4.368], [7.856, 5.619, 8.884], [6.482, 9.059, 1.366], [0.89, 9.404, 0.215], [4.059, 9.93, 4.421], [6.187, 8.372, 4.433], [10.214, 6.462, 1.927], [6.796, 0.814, 0.574]], "Ta": [[8.447, 0.617, 4.09], [7.135, 3.902, 1.203], [2.185, 1.336, 9.268], [10.031, 3.029, 9.966], [0.253, 9.003, 6.447], [8.467, 4.912, 7.428], [5.314, 8.041, 8.429], [7.408, 9.928, 10.704], [3.675, 10.706, 6.365], [6.455, 2.063, 6.443], [0.93, 5.982, 8.648], [2.688, 7.019, 6.118], [4.687, 3.281, 3.559], [5.764, 1.486, 9.994], [2.21, 9.787, 3.67], [0.682, 7.554, 0.869], [7.725, 8.11, 5.598], [5.452, 9.462, 3.101], [8.011, 4.358, 4.452], [10.8, 4.478, 2.368], [1.25, 2.026, 4.037], [10.398, 7.532, 3.605], [3.202, 6.468, 2.447], [10.718, 0.001, 1.109]]}}, "structure_relaxed_by_dft": {"cubic_cell_side_angstrom": 10.842, "positions_angstrom": {"Hf": [[5.742, 7.203, 0.466], [10.122, 1.781, 6.798], [2.95, 9.732, 0.018], [0.371, 4.755, 5.611], [4.142, 4.7, 9.958]], "O": [[1.974, 5.325, 6.808], [6.763, 8.209, 7.207], [2.337, 8.963, 5.785], [3.512, 9.939, 2.104], [9.215, 0.301, 2.459], [7.055, 3.957, 6.338], [2.276, 10.276, 9.053], [2.625, 5.847, 9.351], [0.973, 2.716, 5.922], [8.203, 9.921, 5.126], [0.423, 4.257, 9.127], [9.479, 3.642, 5.742], [0.745, 6.825, 5.107], [1.113, 0.195, 2.755], [10.442, 8.793, 2.057], [9.053, 3.146, 8.199], [0.15, 2.485, 2.498], [9.467, 8.161, 6.502], [9.235, 9.904, 0.009], [4.347, 9.492, 7.605], [0.382, 1.818, 8.688], [7.932, 6.06, 5.71], [3.053, 1.248, 7.442], [8.597, 7.706, 3.832], [4.238, 5.661, 0.83], [1.546, 5.632, 1.743], [1.239, 4.079, 3.876], [4.523, 8.658, 10.138], [0.073, 6.927, 10.058], [5.32, 6.281, 9.381], [6.408, 4.671, 3.565], [4.132, 0.666, 10.323], [8.143, 1.259, 6.507], [1.252, 7.717, 7.599], [6.932, 8.219, 9.845], [10.24, 5.649, 7.261], [1.579, 0.864, 0.238], [3.407, 6.722, 4.426], [6.696, 10.814, 9.124], [1.792, 7.947, 2.968], [0.196, 9.253, 4.51], [2.599, 7.675, 0.684], [6.55, 0.039, 3.36], [5.681, 3.403, 10.613], [4.98, 2.937, 5.323], [3.06, 2.16, 3.402], [8.198, 3.325, 10.743], [5.805, 2.702, 2.147], [3.101, 3.012, 9.595], [5.383, 0.517, 6.039], [10.544, 4.121, 0.561], [3.721, 4.741, 3.106], [9.966, 1.426, 0.08], [9.873, 5.38, 4.046], [10.182, 1.223, 4.742], [4.225, 7.012, 7.158], [6.979, 5.733, 1.01], [2.059, 0.416, 5.051], [4.775, 7.602, 2.287], [10.737, 10.66, 7.071], [8.687, 3.946, 2.514], [5.889, 2.299, 8.193], [7.542, 2.384, 4.361], [7.859, 5.624, 8.897], [6.486, 9.059, 1.358], [0.909, 9.392, 0.237], [4.044, 9.936, 4.416], [6.149, 8.379, 4.43], [10.212, 6.454, 1.947], [6.799, 0.813, 0.57]], "Ta": [[8.402, 0.635, 4.094], [7.099, 3.917, 1.29], [2.171, 1.346, 9.255], [9.97, 3.03, 9.958], [0.268, 8.987, 6.452], [8.443, 4.917, 7.424], [5.324, 8.033, 8.424], [7.416, 9.923, 10.676], [3.658, 10.699, 6.364], [6.428, 2.092, 6.422], [0.938, 5.961, 8.637], [2.698, 6.987, 6.097], [4.64, 3.213, 3.528], [5.744, 1.5, 9.987], [2.201, 9.757, 3.672], [0.684, 7.542, 0.877], [7.696, 8.106, 5.565], [5.418, 9.455, 3.07], [8.014, 4.385, 4.44], [10.783, 4.443, 2.366], [1.213, 1.998, 4.06], [10.379, 7.527, 3.616], [3.211, 6.45, 2.421], [10.691, 0.011, 1.118]]}}, "run_times": ["melt and quench on the learned potential PET-MAD-S 1.6, 6 runs (96 to 99 atoms): 4,133 to 4,806 s each on 4 vCPUs (Intel Xeon).", "r²SCAN+rVV10 relaxation in VASP, 6 runs (96 to 99 atoms): 337 to 1,042 s each on 16 vCPUs (AMD EPYC, Intel Xeon).", "r²SCAN response to a field in VASP, 4 runs (96 to 99 atoms): 1,087 to 3,330 s each on 16 vCPUs (AMD EPYC, Intel Xeon).", "r²SCAN+rVV10 force constants in VASP, 4 runs (96 to 99 atoms): 435 to 948 s each on 16 vCPUs (AMD EPYC, Intel Xeon).", "r²SCAN+rVV10 elastic constants in VASP, 6 runs (96 to 99 atoms): 820 to 8,227 s each on 16 vCPUs (AMD EPYC, Intel Xeon).", "HSE06 levels in VASP, 4 runs (96 to 99 atoms): 189 to 361 s each on 16 vCPUs (AMD EPYC, Intel Xeon).", "r²SCAN optical spectrum in VASP, 4 runs (96 to 99 atoms): 473 to 809 s each on 16 vCPUs (AMD EPYC, Intel Xeon)."]}